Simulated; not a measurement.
{"formula": "Ca2Ge3O8", "space_group": "C2/m", "property": "point defect", "of": {"defect": "Cl on O's site", "site": ["O", "4i", 0.3948, 0, 0.5387]}, "method": {"name": "r²SCAN supercell at one k-point, searched from several starting structures in PBEsol, relaxed in VASP, given its energies by single points in our DFT code, corrected for its size, and set against HSE06's band edges", "program": "VASP 6.6.1 for the supercells' structures, with our DFT code for their energies, our DFT code for the band edges and the permittivity, and pydefect 0.10.1 for the correction", "known_error": "Twenty donors' levels were 0.15 eV from measured ones on average, but the seven deeper than 0.1 eV were 0.4 off and the worst 1.4; formation energies were 0.5 eV off for Schottky and Frenkel pairs, nearly all in halides, and a like calculation of neutral oxygen vacancies was 0.8 eV off. All those tests but the oxygen vacancies' had VASP's energies for the supercells, and not our DFT code's. The cells weren't relaxed again in our DFT code, which would usually change the energies only slightly."}, "notes": ["The remaining notes are on the crystal's structure and ground state.", "The gap in r²SCAN is typically 20 to 30% too narrow, by our tests."], "caution": "Some of these results are doubtful; see the notes after them.", "structure": {"cell": {"a": 11.143, "b": 5.88, "c": 4.92, "beta": 110.17}, "sites": [["Ca", "4i", 0.2771, 0, 0.8354], ["Ge", "2a", 0, 0, 0], ["Ge", "4h", 0, 0.2642, 0.5], ["O", "4i", 0.0972, 0, 0.4031], ["O", "4i", 0.3948, 0, 0.5387], ["O", "8j", 0.0983, 0.2205, 0.8899]], "relaxed_in": "r²SCAN", "starting_structure": "a calculated one from the Open Quantum Materials Database"}, "values": {"host_band_gap_eV": 5.06, "stable_charges": null, "transition_levels": [{"charges": "+1/0", "above_valence_band_eV": null, "below_conduction_band_eV": null}, {"charges": "0/-1", "above_valence_band_eV": null, "below_conduction_band_eV": null}], "formation_energy_with_fermi_level_at_valence_band_top_eV": {"+1": -1.51, "0": null, "-1": 7.56}, "formation_energy_with_fermi_level_in_mid_gap_eV": 1.02, "growth_for_these_energies": {"favours_the_defect": "most", "chemical_potentials_from_elements_at_0_K_eV": {"Cl": -1.97, "O": -2.8}, "in_equilibrium_with": ["the phases into which the crystal would decompose, in its place", "elemental Ge", "solid CaGe₂O₅ from the Materials Project", "solid CaGeO₃ from the Materials Project", "solid CaCl₂ from the Materials Project"]}, "unpaired_electrons": {"+1": 0, "0": 1, "-1": 0}}, "ground_state": {"method": "r²SCAN", "program": "our DFT code", "energy_above_hull_meV_per_atom": 18, "magnetic_order": "none"}, "notes_on_the_results": {"notes": ["Charges from +1 to −1 were calculated, in a supercell of 78 atoms whose images lie 9.8 Å apart. There, at one mean-value k-point, away from Γ, VASP relaxed 13 defect structures with PBEsol, and then, with r²SCAN, the best at each charge that the defect held. A relaxation stops, often at its first step in the second functional, once it is predicted to gain under 4 meV more in the first or 8 meV in the second, and that gain is counted. One that runs out of steps may have up to 50 meV left. The size correction (after Kumagai and Oba) uses a static permittivity of 8.2 to 12.4 by axis. Of three sites it is on the one that is lowest at a charge of +1, by 0.75 and 0.76 eV in PBEsol. Its other charges were started only there, and on another site its levels may differ.", "Aligned by the mean electrostatic potential, HSE06's valence-band top lies 0.85 eV below r²SCAN's, and its conduction-band bottom 0.35 eV above r²SCAN's, whose gap is 3.87 eV with the supercell's settings. Unless it is said below, a deep level stays put while those edges move, so its depth changes by that edge's shift.", "The formation energies and levels are from single points in our DFT code with r²SCAN, at the same k-point, on the structures that VASP relaxed: the perfect cell's and the defect's at charges of +1, 0 and −1, and also as the trapped electron distorts it. The elements' energies are our DFT code's too, as the chemical potentials are. The structures, the spins, the orbitals that decide which states count and the relaxation that follows a capture are VASP's. So are r²SCAN's own gap and band edges above.", "The charges' crossing (+1/−1) lies 4.54 eV above the valence-band top.", "At a charge of +1, it has 2 Ge at 2.43 Å, 4 Ca at 2.58 to 3.40 Å and 4 O at 2.70 to 2.90 Å, where O had 2 Ge at 1.87 Å, 2 Ca at 2.27 to 3.25 Å and 3 O at 2.50 to 2.70 Å, and lies 0.5 Å off the site. At a charge of −1, it has 2 Ge at 2.36 to 2.78 Å, 3 O at 2.55 to 2.76 Å and 3 Ca at 2.56 to 2.98 Å, where O had 2 Ge at 1.87 Å, 1 Ca at 2.27 Å and 2 O at 2.70 to 2.95 Å, and lies 1.0 Å off the site. At a charge of 0 the defect has the localised electron. 41% of its orbital is on one Ge, with 41% in all on four O and 8% on one Cl nearby. The Ge's 5 bonds to O, of 1.84 to 2.01 Å, lengthen by between 0.04 and 0.27 Å, and its bond to Cl, of 2.42 Å, lengthens by 0.27 Å.", "These energies put the crystal 18 meV per atom above its competing phases of other formulas, which is within the functional's error, so it is taken as level with them, which narrows the chemical potentials' range or fixes them.", "The following capture's numbers are only for information, and aren't settled, since the energy of one of its two charges isn't. At a charge of 0 the defect can capture a hole from the valence-band top, which frees 4.20 eV. The atoms then move, by 3.4 amu^½ Å in mass-weighted distance, and give 1.79 eV to phonons, so the emission peaks at 2.41 eV. Of that relaxation, 0.41 eV is the correction for the cell's size, mostly for the ions' polarisation beyond it. The motion and its forces are only those within the cell. By the forces that set off that motion, the phonons' mean energy is 57 meV, and so the Huang–Rhys factor is 32. That makes the band 0.75 eV wide at half its height in the cold, and 0.84 eV at 300 K. The two states' parabolas cross 0.81 eV up, which is the classical barrier to capture without light. Any error in HSE06's gap passes into these energies.", "At a charge of 0 the electron is loosely trapped. In our tests such ones came out up to 1.1 eV deeper than in HSE06, so that charge's energy and levels aren't settled.", "These numbers aren't settled, and are only for information. The charges that came out stable are +1, 0 and −1. With the Fermi level at the valence-band top, the formation energy came out at 2.69 eV at a charge of 0. A localised carrier's energy is from an orbital of the distorted cell without it, and moves with its band edge from r²SCAN to HSE06. Counted from the valence-band top, the runs put the level (+1/0) at 4.20 eV and the level (0/−1) at 4.87 eV.", "Cl₂ and O₂ are taken as no richer than at 1000 K and 1 bar, and all else is at 0 K. With the Fermi level less than 1.51 eV above the valence-band top its energy is below zero, so it would form until it had pushed the Fermi level back. The supercell's shape and volume were held, and the strain around this Cl reaches its images, so the formation energies may be too high or too low.", "Only the nearest neighbours are listed, so longer bonds may be left out. HSE06 often makes so wide a gap too narrow, by a few tenths of an eV or, in the widest, by over 2 eV, so levels may lie further from one edge or both than is given, and one just inside the true gap may be missed. The edges' error also passes into the formation energies of charged states, and of those with a shallow or localised carrier."]}, "run_times": {"this_property": ["Our DFT code, r²SCAN single point, 6 runs: from 5 s (13 atoms, 60 k-points) to 72 s (78 atoms, 1 k-point, charged cell) on 4 vCPUs (Intel Xeon), summing to 4.1 min.", "Our DFT code, HSE06 single point with band energies (13 atoms, 32 k-points, bands at 4 k-points): 42 s on 16 vCPUs (AMD EPYC).", "Our DFT code, r²SCAN single point with band energies (13 atoms, 135 k-points, bands at 4 k-points): 11 s on 4 vCPUs (AMD EPYC).", "Our DFT code, r²SCAN DFPT Γ-point phonons, permittivity and Born charges with their ground state (13 atoms, 60 k-points, further k-points of its own for the field's response): 46 s on 4 vCPUs (Intel Xeon 6975P-C).", "pydefect, finite-size charge corrections, 16 runs: 2 to 4 s each on 4 vCPUs (AMD EPYC), summing to 42 s.", "Our DFT code, r²SCAN single point with band energies (13 atoms, 135 k-points, bands at 16 k-points): 16 s on 4 vCPUs (Intel Xeon).", "Its runs, timed or not, include those on the perfect crystal, and any on an element, but not those behind its hull of competing phases."]}}